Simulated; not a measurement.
{"formula": "RbNiPS4", "space_group": "I4/mcm", "property": "effective masses", "method": {"name": "r²SCAN+rVV10 without spin–orbit coupling or phonons, as the bare bands' conductivity masses, averaged over each edge's carriers at 300 K", "program": "The DFT code and BoltzTraP2 26.3.1"}, "notes": ["A carrier's mass is the harmonic mean over directions.", "The distance to the next band is the least at one k-point, among the states within 0.1 eV of the edge.", "Coordinates of k are in the reciprocal axes of the conventional cell.", "The remaining notes are on the crystal's structure and ground state.", "The gap in r²SCAN+rVV10 is typically 20 to 30% too narrow, by our tests."], "caution": "Some of these results are doubtful; see the notes after them.", "values": {"electron_mass_mₑ": 1.1, "electron_masses_by_direction_mₑ": {"in the ab plane": 1.3, "along c": 0.82}, "electron_density_of_states_mass_mₑ": 2.0, "effective_density_of_conduction_states_at_300_K_per_cm3": 7.3e+19, "conduction_bottom_at": "zone-boundary point k = (0.5, 0.5, 0)", "distance_to_the_next_conduction_band_eV": 0.28, "hole_mass_mₑ": 4.5, "hole_masses_by_direction_mₑ": {"in the ab plane": 15, "along c": 1.9}, "hole_density_of_states_mass_mₑ": 5.1, "effective_density_of_valence_states_at_300_K_per_cm3": 2.9e+20, "valence_top_at": "zone-boundary point k = (0, 0, 1)", "distance_to_the_next_valence_band_eV": 0.11}, "structure": {"cell": {"a": 8.029, "c": 11.797}, "sites": [["Rb", "4a", 0, 0, 0.25], ["Ni", "4d", 0, 0.5, 0], ["P", "4b", 0, 0.5, 0.25], ["S", "16l", 0.1344, 0.6344, 0.1342]], "relaxed_in": "r²SCAN+rVV10", "starting_structure": "a calculated one from the Open Quantum Materials Database"}, "ground_state": {"method": "r²SCAN+rVV10", "program": "dft", "energy_above_hull_meV_per_atom": 27, "magnetic_order": "none"}, "notes_on_the_results": {"notes": ["The gap of these bands, 1.18 eV, is well under HSE06's with spin–orbit coupling, 2.88, but HSE06 can overstate the gaps of such compounds, so either may be the nearer."], "on_the_method": {"known_error": "We have no test on bands as narrow as its holes', whose masses depend strongly on the functional, and whose real carriers often hop as small polarons."}}, "run_times": {"this_property": ["r²SCAN+rVV10 single point with band energies, 2 runs (14 atoms, 3×3×3 k-mesh): 13 s (bands at 18 k-points) and 22 s (bands at 25 k-points) on 4 vCPUs (Intel Xeon).", "r²SCAN+rVV10 single point with band energies, 4 runs (14 atoms, 3×3×3 k-mesh): from 10 s (bands at 124 k-points) to 20 s (bands at 320 k-points) on 16 vCPUs (AMD EPYC), summing to 61 s.", "BoltzTraP2, band interpolation and Boltzmann transport (14 atoms, 8 bands, 379 irreducible k-points): 8 s on 4 vCPUs (AMD EPYC).", "Together these used 19 vCPU-minutes."]}}